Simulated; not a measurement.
{"film": "amorphous In–Ga–Zn oxide (In:Ga:Zn = 3:1:1)", "defect": "none", "method": "Plane-wave PAW DFT in VASP 6.6.1, with the potentials In_d, Ga_d_GW, Zn, O and H, at 450 eV, in a periodic amorphous cell of about 72 metal atoms, made self-consistent at the one k-point (¼, ¼, ¼). Each run begins with a rough one in PBEsol, which in a charged cell gives a BRMIX warning, as it starts from neutral atoms. Every run is a single point at a structure that r²SCAN relaxed in our DFT code, in a cell that a learned potential had quenched. r²SCAN and LAK are meta-GGAs, and HSE06 is a screened hybrid. A quadrupole coupling, as NMR sees it, is C_Q = eQV_zz/h, where V_zz is the largest principal value in size of the electric field gradient at the nucleus, with the atoms at rest and no spin. η is that tensor's asymmetry, from 0 to 1, and near 1 the sign of C_Q means little. Q is 2.85783 for ²H, −25.58 for ¹⁷O, 772 for ¹¹⁵In, 107 for ⁷¹Ga and 122 for ⁶⁷Zn, in mb (Pyykkö, Mol. Phys. 116, 1328, 2018), the last good to 8%. The cores are frozen, so their polarisation is left out. Semicore r²SCAN frees the s and p shells under the metals' d shells, with their _sv_GW potentials at 520 eV. In, Ga and Zn count as bonded to O within 2.65, 2.35 and 2.5 Å, and to H within 2.45, 2.2 and 2.25, and H to O within 1.3.", "film's_making": "The film is modelled by 8 cubic, periodic and stoichiometric cells of 168 atoms, with no surface and no hydrogen of their own. A learned potential cooled each from a melt, at 10 K/ps from 1,900 to 700 K, at no pressure. r²SCAN relaxed the cells to zero pressure, though a cube keeps a shear stress of about 1 GPa, and aged them: it put a vacancy (neutral, and +2) or a proton at each O, or a hydride beside each metal atom, relaxed, undid that and relaxed again, and kept any form that was over 0.04 eV lower with no O–O or metal–metal bond. A wider search can still find lower ones. A sputtered or ALD film isn't made so, and its structure may differ.", "known_errors": "Against PySCF's r²SCAN with all electrons in 11 small molecules, the gradients at In, Ga and Zn were on average 10 to 12% too small with the usual potentials, and 2 to 4% with semicore ones, which free the next s and p shells. With either they were about 4% too small at O, and 3% too large at H. In four cells of amorphous InGaZnO₄, semicore potentials raised In's by 10%, Ga's by 9% and Zn's by 4%. No value here is corrected for that. In five defects' cells with the usual potentials, a cutoff of 600 eV or four k-points moved an element's in r²SCAN by under 1% on average. No larger cell was tried, and no second code has repeated a film.", "lab_check": "Against seven measured couplings of Zn, Ga and O in crystalline oxides and hydroxides, r²SCAN's median miss was 20%, which misses our bar of 15%, LAK's 20% and HSE06's 18%. r²SCAN's were 20 to 26% too small at three Ga, 43% at the one Zn, and up to 17% too large at three O. With semicore potentials, which we tried afterwards, its median miss was 18%. We found none at In or H, or in a film.", "series": "Quadrupole couplings: perfect cells of amorphous In–Ga–Zn oxide (In:Ga:Zn = 3:1:1)", "cell": {"name": "cell 3", "atoms": "In42 Ga14 Zn14 O98", "side_Å": 13.0, "film's_density_g/cm³": 6.27}, "¹¹⁵In": {"columns": "the atom (and its neighbours), its shortest and longest bonds in Å, C_Q in MHz in r²SCAN, LAK, HSE06 and semicore r²SCAN, and η in r²SCAN", "rows": ["0 (6 O) 2.10 2.61 145 145 151 163 0.98", "1 (5 O) 2.11 2.23 183 181 191 200 0.83", "2 (5 O) 2.06 2.18 255 253 269 288 0.61", "3 (4 O) 2.02 2.11 221 218 235 249 0.43", "4 (5 O) 2.06 2.19 90 90 95 107 0.35", "5 (6 O) 2.10 2.28 -212 -210 -222 -222 0.54", "6 (5 O) 2.06 2.20 -198 -197 -209 -209 0.71", "7 (6 O) 2.08 2.54 -204 -204 -211 -213 0.61", "8 (6 O) 2.04 2.40 287 283 300 300 0.47", "9 (6 O) 2.07 2.41 -198 -198 208 208 1.00", "10 (5 O) 2.02 2.30 -348 -346 -368 382 0.97", "11 (5 O) 1.99 2.51 -395 -392 -421 -428 0.38", "12 (6 O) 2.12 2.36 -211 -209 -223 -227 0.19", "13 (5 O) 2.07 2.22 -163 -162 -171 -164 0.61", "14 (6 O) 2.15 2.32 -142 -140 -149 -158 0.45", "15 (5 O) 2.12 2.26 163 161 173 179 0.74", "16 (6 O) 2.14 2.37 -100 -100 -106 -106 0.71", "17 (5 O) 2.12 2.17 224 222 235 250 0.37", "18 (6 O) 2.10 2.34 -148 -147 -155 -162 0.94", "19 (6 O) 2.08 2.30 -189 -187 -197 -187 0.44", "20 (6 O) 2.11 2.35 168 166 176 182 0.69", "21 (5 O) 2.10 2.27 185 182 195 210 0.78", "22 (5 O) 2.10 2.20 334 330 352 371 0.40", "23 (6 O) 2.09 2.57 99 100 103 108 0.84", "24 (6 O) 2.11 2.47 323 320 340 356 0.41", "25 (6 O) 2.06 2.60 224 224 234 241 0.37", "26 (6 O) 2.13 2.27 -100 -97 -106 -106 0.65", "27 (6 O) 2.11 2.37 211 210 222 235 0.80", "28 (5 O) 2.09 2.25 -192 -189 -203 -196 0.84", "29 (5 O) 2.09 2.18 140 138 147 154 0.30", "30 (6 O) 2.09 2.31 83 82 87 87 0.82", "31 (6 O) 2.06 2.40 -241 -239 -253 -259 0.67", "32 (5 O) 2.07 2.51 219 218 231 248 0.41", "33 (6 O) 2.09 2.54 -226 -224 -238 -236 0.40", "34 (6 O) 2.10 2.44 -274 -271 -289 -294 0.31", "35 (6 O) 2.13 2.26 -188 -186 -198 -192 0.16", "36 (6 O) 2.11 2.32 86 84 89 -98 0.74", "37 (6 O) 2.11 2.25 -85 -84 -89 -92 0.77", "38 (5 O) 2.05 2.28 -232 -229 -243 -257 0.95", "39 (5 O) 2.09 2.30 128 127 137 147 0.45", "40 (5 O) 2.06 2.27 242 -239 255 274 1.00", "41 (5 O) 2.09 2.28 -138 -138 -145 -146 0.20"], "mean_size_of_C_Q_MHz": {"all": {"r²SCAN": 195, "LAK": 193, "HSE06": 205, "semicore r²SCAN": 212}, "the 18 with 5 O": {"r²SCAN": 213, "LAK": 211, "HSE06": 224, "semicore r²SCAN": 234}, "the 23 with 6 O": {"r²SCAN": 180, "LAK": 179, "HSE06": 189, "semicore r²SCAN": 193}}}, "⁷¹Ga": {"columns": "the atom (and its neighbours), its shortest and longest bonds in Å, C_Q in MHz in r²SCAN, LAK, HSE06 and semicore r²SCAN, and η in r²SCAN", "rows": ["42 (4 O) 1.80 1.90 -15.5 -15.5 -16.3 -17.0 0.70", "43 (4 O) 1.82 1.87 -11.5 -11.5 -12.0 -12.9 0.55", "44 (4 O) 1.84 1.88 -17.5 -17.6 -18.3 -18.6 0.65", "45 (4 O) 1.78 1.96 24.1 24.3 24.9 26.3 0.44", "46 (4 O) 1.81 1.91 16.6 16.6 17.4 18.0 0.58", "47 (4 O) 1.83 1.88 12.7 12.7 13.2 13.5 0.78", "48 (4 O) 1.84 1.89 14.1 14.1 14.7 15.4 0.61", "49 (5 O) 1.88 2.01 -11.4 -11.5 -11.8 -12.6 0.70", "50 (5 O) 1.85 2.06 16.3 16.5 16.9 17.3 0.86", "51 (4 O) 1.81 1.93 -21.7 -21.7 -22.5 -23.7 0.63", "52 (4 O) 1.81 1.87 12.7 12.6 13.2 13.7 0.68", "53 (4 O) 1.81 1.87 -11.8 -11.8 -12.2 -12.7 0.72", "54 (4 O) 1.82 1.90 30.0 29.9 30.9 32.2 0.10", "55 (4 O) 1.80 1.94 19.4 19.4 20.2 21.4 0.56"], "mean_size_of_C_Q_MHz": {"all": {"r²SCAN": 16.8, "LAK": 16.8, "HSE06": 17.5, "semicore r²SCAN": 18.2}, "the 12 with 4 O": {"r²SCAN": 17.3, "LAK": 17.3, "HSE06": 18.0, "semicore r²SCAN": 18.8}}}, "⁶⁷Zn": {"columns": "the atom (and its neighbours), its shortest and longest bonds in Å, C_Q in MHz in r²SCAN, LAK, HSE06 and semicore r²SCAN, and η in r²SCAN", "rows": ["56 (4 O) 1.87 2.12 -31.1 -31.3 -32.8 -32.2 0.49", "57 (4 O) 1.92 2.03 -11.7 -11.9 -12.2 11.3 0.96", "58 (5 O) 1.91 2.37 43.5 44.5 43.7 45.1 0.38", "59 (5 O) 1.94 2.32 -10.8 -11.0 -11.2 -10.6 0.79", "60 (4 O) 1.92 2.11 -30.4 -30.9 -31.5 -31.5 0.87", "61 (4 O) 1.97 2.11 35.4 36.2 35.5 37.2 0.42", "62 (4 O) 1.88 2.10 -24.5 -24.8 -25.4 24.1 0.96", "63 (4 O) 1.89 2.17 32.1 33.1 32.8 33.1 0.41", "64 (4 O) 1.88 2.02 20.3 20.7 20.7 20.4 0.83", "65 (4 O) 1.97 2.05 -9.8 -10.0 -10.2 -10.8 0.78", "66 (4 O) 1.90 2.13 32.7 33.3 33.2 34.6 0.92", "67 (4 O) 1.95 2.07 16.9 17.3 17.4 17.5 0.46", "68 (4 O) 1.92 2.01 -14.3 -14.5 -15.1 -15.3 0.95", "69 (4 O) 1.91 2.31 39.8 40.5 40.2 41.3 0.15"], "mean_size_of_C_Q_MHz": {"all": {"r²SCAN": 25.2, "LAK": 25.7, "HSE06": 25.8, "semicore r²SCAN": 26.1}, "the 12 with 4 O": {"r²SCAN": 24.9, "LAK": 25.4, "HSE06": 25.6, "semicore r²SCAN": 25.8}}}, "¹⁷O": {"columns": "the atom (and its neighbours), its shortest and longest bonds in Å, C_Q in MHz in r²SCAN, LAK, HSE06 and semicore r²SCAN, and η in r²SCAN", "rows": ["70 (In2Ga) 1.84 2.11 4.42 4.12 4.60 4.41 0.68", "71 (In2GaZn) 1.84 2.32 -2.75 -2.64 -2.88 -2.76 0.64", "72 (InGa2) 1.80 2.11 3.96 3.61 4.20 3.96 0.29", "73 (In3Zn) 2.02 2.22 2.18 2.10 2.32 2.18 0.66", "74 (In2GaZn) 2.05 2.12 1.90 1.73 2.06 1.90 0.78", "75 (In3Zn) 2.01 2.47 -1.91 -1.84 -1.99 -1.89 0.26", "76 (InGa2Zn) 1.87 2.61 4.43 4.17 4.56 4.43 0.17", "77 (In3Zn) 1.99 2.33 -3.02 -2.84 -3.24 -3.01 0.89", "78 (InGaZn2) 1.89 2.23 -1.95 -1.94 -1.98 -1.96 0.80", "79 (In2Ga) 1.82 2.15 5.94 5.45 6.20 5.94 0.21", "80 (InGaZn) 1.84 2.20 -3.14 -3.01 -3.28 -3.15 0.39", "81 (In3) 2.12 2.15 4.65 4.25 4.97 4.64 0.31", "82 (In2GaZn) 1.88 2.37 -1.98 -1.82 -2.14 -1.98 0.71", "83 (Ga3) 1.87 1.90 6.29 5.88 6.47 6.29 0.05", "84 (In3) 2.09 2.15 3.96 3.64 4.21 3.96 0.21", "85 (InZn2) 1.89 2.02 5.00 4.66 5.19 5.00 0.78", "86 (In4) 2.12 2.29 2.89 2.73 3.02 2.89 0.57", "87 (In3Ga) 1.87 2.22 2.31 2.25 -2.38 2.30 0.98", "88 (In2Ga) 1.87 2.41 4.02 3.70 4.26 4.02 0.76", "89 (In2Ga) 1.88 2.19 -3.15 -2.99 -3.26 -3.15 0.91", "90 (In3) 2.03 2.11 5.03 4.58 5.31 5.02 0.16", "91 (In3Zn) 1.96 2.32 -2.10 -1.94 -2.14 -2.09 0.62", "92 (In2GaZn) 1.86 2.30 -2.42 -2.34 -2.54 -2.44 0.70", "93 (In4) 2.06 2.51 2.70 2.53 2.85 2.68 0.32", "94 (In2Ga) 1.87 2.17 4.87 4.51 5.11 4.86 0.39", "95 (In3) 2.09 2.10 5.37 5.01 5.64 5.35 0.49", "96 (In2Zn2) 1.99 2.17 3.10 2.82 3.29 3.09 0.66", "97 (In3) 2.05 2.14 4.78 4.33 5.07 4.77 0.68", "98 (In3Zn) 2.10 2.24 2.89 2.69 3.07 2.88 0.57", "99 (In3) 2.10 2.14 5.09 4.79 5.30 5.08 0.41", "100 (In4) 2.11 2.37 1.13 1.06 1.18 1.13 0.71", "101 (In2Ga) 1.83 2.10 4.06 3.77 4.26 4.06 0.54", "102 (In3Ga) 2.01 2.27 2.82 2.72 2.90 2.81 0.38", "103 (In4) 2.12 2.31 5.68 5.25 6.03 5.70 0.26", "104 (In3Zn) 1.98 2.44 1.72 1.64 1.86 1.74 0.46", "105 (In2Ga) 1.81 2.23 4.93 4.58 5.17 4.93 0.87", "106 (InZn2) 1.90 2.11 3.20 2.95 3.36 3.20 0.23", "107 (In2Ga) 1.89 2.12 3.46 3.18 3.61 3.47 0.62", "108 (In2Zn2) 1.93 2.19 -2.39 -2.20 -2.56 -2.39 0.62", "109 (InGaZn) 1.84 2.21 4.42 4.19 4.56 4.43 0.81", "110 (In2Zn2) 1.88 2.26 2.35 2.22 2.38 2.34 0.24", "111 (In3Ga) 1.86 2.60 -3.72 -3.52 -3.90 -3.71 0.83", "112 (In2Ga) 1.83 2.12 4.47 4.06 4.75 4.48 0.03", "113 (In3Zn) 2.00 2.20 2.24 2.14 2.26 2.21 0.82", "114 (In4Zn) 2.24 2.38 -2.93 -2.83 -3.06 -2.93 0.41", "115 (In2GaZn) 1.94 2.23 1.63 1.54 1.74 1.63 0.53", "116 (Ga2) 1.78 1.80 -5.12 4.83 -5.32 -5.15 1.00", "117 (In3Ga) 1.87 2.36 3.66 3.42 3.82 3.66 0.64", "118 (InZn2) 1.91 2.10 4.94 4.69 5.08 4.94 0.45", "119 (In3Zn) 2.03 2.27 3.26 3.03 3.43 3.26 0.61", "120 (In3) 2.08 2.16 5.25 4.74 5.58 5.25 0.28", "121 (In2Ga) 1.82 2.13 4.20 3.82 4.44 4.20 0.51", "122 (InZn3) 1.94 2.12 3.07 2.94 3.16 3.05 0.13", "123 (InGaZn) 1.83 2.25 3.58 3.32 3.76 3.59 0.38", "124 (InGa2) 1.83 2.07 4.72 4.44 4.91 4.71 0.33", "125 (In4) 2.12 2.38 3.00 2.81 3.15 2.99 0.70", "126 (In3) 2.08 2.17 -4.11 -3.86 -4.32 -4.08 0.53", "127 (InGa2) 1.83 2.21 4.92 4.57 5.14 4.94 0.48", "128 (In4) 2.08 2.57 2.75 2.50 2.98 2.74 0.25", "129 (In3Zn) 1.97 2.30 2.48 2.35 2.58 2.46 0.74", "130 (In2GaZn) 1.91 2.51 1.94 1.82 2.04 1.94 0.39", "131 (InGaZn2) 1.87 2.31 3.56 3.25 3.70 3.55 0.33", "132 (In2Ga) 1.81 2.14 5.02 4.71 5.24 5.02 0.55", "133 (In2Ga) 1.82 2.18 3.62 3.36 3.75 3.63 0.23", "134 (In2Zn2) 1.88 2.25 -2.31 -2.15 -2.50 -2.31 0.20", "135 (In4) 2.10 2.37 1.91 1.76 2.00 1.89 0.83", "136 (In3Ga) 1.87 2.30 2.70 2.61 2.69 2.69 0.05", "137 (In2Zn2) 1.95 2.18 -2.11 -1.99 -2.18 -2.11 0.41", "138 (In3) 2.04 2.16 2.96 2.72 3.13 2.96 0.83", "139 (InGaZn) 1.82 2.10 3.85 -3.56 4.05 3.86 0.97", "140 (In2GaZn) 1.87 2.37 3.93 3.62 4.14 3.93 0.23", "141 (In2Ga) 1.84 2.23 5.96 5.48 6.25 5.98 0.53", "142 (In3Zn) 2.02 2.28 -2.11 -1.93 -2.27 -2.11 0.14", "143 (In3Zn) 2.10 2.27 -2.60 -2.36 -2.74 -2.58 0.52", "144 (In2GaZn) 1.87 2.54 -2.64 -2.45 -2.83 -2.65 0.70", "145 (In2Ga) 1.88 2.18 3.82 3.43 4.11 3.83 0.66", "146 (In2Zn) 1.87 2.11 5.25 4.91 5.44 5.24 0.07", "147 (In3) 2.10 2.14 4.16 3.78 4.42 4.16 0.58", "148 (In2GaZn) 1.87 2.27 -1.67 -1.56 -1.77 -1.68 0.77", "149 (In3Zn) 1.98 2.46 2.75 2.46 2.94 2.74 0.82", "150 (Ga2Zn) 1.82 1.91 4.56 4.25 4.72 4.57 0.53", "151 (In3) 2.07 2.15 5.08 4.65 5.38 5.09 0.63", "152 (In4) 2.17 2.40 2.95 2.76 3.12 2.94 0.53", "153 (In2Ga2) 1.93 2.30 -2.13 -2.05 -2.15 -2.13 0.34", "154 (In4) 2.09 2.33 -1.92 -1.72 -2.05 -1.91 0.53", "155 (In3Ga) 1.95 2.18 2.35 2.29 2.36 2.33 0.71", "156 (In4) 2.14 2.35 -2.81 -2.65 -2.95 -2.79 0.96", "157 (InGaZn) 1.83 2.06 5.71 5.33 5.90 5.70 0.64", "158 (InGa2) 1.81 2.11 4.90 4.56 5.08 4.91 0.60", "159 (InGa2) 1.85 2.12 5.07 4.74 5.27 5.07 0.41", "160 (In4) 2.02 2.54 3.82 3.56 4.00 3.81 0.75", "161 (In4) 2.13 2.35 1.12 -0.94 1.27 1.11 0.89", "162 (In2Zn) 1.96 2.23 5.00 4.69 -5.32 4.99 1.00", "163 (In3Zn) 2.01 2.28 -2.99 -2.86 -3.11 -2.98 0.73", "164 (In4) 2.11 2.40 3.03 2.79 3.19 3.00 0.34", "165 (In4) 2.12 2.25 -1.92 -1.87 -2.01 -1.91 0.65", "166 (In2Zn2) 1.92 2.24 2.14 2.01 2.22 2.13 0.59", "167 (InGaZn) 1.80 2.12 4.41 3.96 4.65 4.42 0.67"], "mean_size_of_C_Q_MHz": {"all": {"r²SCAN": 3.48, "LAK": 3.24, "HSE06": 3.65, "semicore r²SCAN": 3.48}, "the 43 with 3 metals": {"r²SCAN": 4.54, "LAK": 4.2, "HSE06": 4.76, "semicore r²SCAN": 4.54}, "the 53 with 4 metals": {"r²SCAN": 2.6, "LAK": 2.44, "HSE06": 2.73, "semicore r²SCAN": 2.59}}}, "run_times": ["r²SCAN ground state, with core levels and field gradients, in VASP (168 atoms): 531 s on 16 vCPUs (Intel Xeon).", "LAK ground state, with core levels and field gradients, in VASP (168 atoms): 638 s on 16 vCPUs (Intel Xeon).", "HSE06 ground state, with core levels and field gradients, in VASP (168 atoms): 4,156 s on 16 vCPUs (AMD EPYC).", "semicore r²SCAN ground state, with core levels and field gradients, in VASP (168 atoms): 2,543 s on 16 vCPUs (Intel Xeon)."]}